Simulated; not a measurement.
{"formula": "CsScCrCl6", "space_group": "C2", "property": "magnetic ground state among collinear orders", "method": {"name": "r²SCAN+U+rVV10 (U = 1 eV on Cr)", "program": "dft", "known_error": "On oxides and halides with a U in our tests, it told rightly whether a magnet has a net moment or is an antiferromagnet in 158 of 184, missed measured ordered moments by 0.3 μB on average, and gave an order to 10 of 11 that really have none. Its competing phases and elements may have used any of our builds. Put on one zero, their energies agreed within 0.13 meV per atom in nine of ten, but about one magnetic run in fifty ended in another state."}, "notes": ["The moments are spins alone, and a site's is that within a sphere whose radius is about 0.4 of its atom's shortest bond.", "In our tests on five chlorides and bromides, the gap in r²SCAN with a U was up to 1.5 eV too narrow."], "caution": "Some of these results are doubtful; see the notes after them.", "structure": {"cell": {"a": 6.657, "b": 10.902, "c": 7.766, "beta": 92.88}, "sites": [["Cs", "2a", 0, 0, 0], ["Sc", "2b", 0, 0.3452, 0.5], ["Cr", "2b", 0, 0.6848, 0.5], ["Cl", "4c", 0.128, 0.5236, 0.6839], ["Cl", "4c", 0.1714, 0.2067, 0.704], ["Cl", "4c", 0.1855, 0.8383, 0.6677]], "relaxed_in": "r²SCAN+U+rVV10 (U = 1 eV on Cr)", "starting_structure": "a calculated one from the Alexandria database"}, "values": {"magnetic_order": "ferromagnetic", "kind_of_order_is_decided_in_this_method": false, "net_moment_μB_per_formula_unit": 4.0, "magnetisation_T": 0.17, "site_moments_μB": {"Cr": 3.45}, "list_of_orders": [{"order": "spins opposed in none of the Cr–Cr pairs at 6.39 Å and all at 7.77 Å", "energy_meV_per_magnetic_atom": 0.0}, {"order": "spins opposed in none of the Cr–Cr pairs at 6.39 Å and half at 7.77 Å", "energy_meV_per_magnetic_atom": 0.0}, {"order": "parallel spins", "energy_meV_per_magnetic_atom": 0}, {"order": "spins opposed in half of the Cr–Cr pairs at 6.39 Å and all at 7.77 Å", "energy_meV_per_magnetic_atom": 0.1}, {"order": "spins opposed in all of the Cr–Cr pairs at 6.39 Å and none at 7.77 Å", "energy_meV_per_magnetic_atom": 0.7}]}, "ground_state": {"method": "r²SCAN+U+rVV10", "program": "dft", "energy_above_hull_meV_per_atom": 42}, "notes_on_the_results": {"notes": ["By their coarse meshes of k-points, the list's energies can be several meV off.", "The lowest orders that were compared lie within 1 meV per magnetic atom of each other, so in this method the crystal would order only below about 10 K, if at all, unless other pairs of spins couple more strongly.", "The magnetic order is undecided, since the lowest states are too close to rank with confidence. One of them has opposed spins and no net moment, and the values are for another.", "This is the lowest state found from seven collinear starts. The list's distances and energies, per Cr, are from rougher runs with fewer k-points, on the structure relaxed from parallel spins. With the full k-points, and relaxed only where that promised a gain, the best other state lies within 0.1 meV per Cr of it. In the rougher runs, an opposed order at +0.7 meV per Cr has a gap in r²SCAN+U+rVV10 that is 0.07 eV wider than parallel spins'. The list leaves out further states, from +0.1 up.", "The electrons with a U may settle in several states, and this is the lowest that a search found in this cell."]}}